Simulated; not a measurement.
{"formula": "In2(CN2)3", "space_group": "R-3c", "property": "point defect", "of": {"defect": "P on N's site"}, "method": {"name": "HSE06 supercell at one k-point, with the atoms held where r²SCAN left them after a search in PBEsol, and corrected for its size", "program": "VASP 6.6.1, with our DFT code for the band gap and the permittivities, and pydefect 0.10.1 for the correction", "known_error": "This sort of defect wasn't checked systematically, but donors' levels deeper than 0.1 eV were 0.3 eV from measured ones on average, and anion vacancies' 0.5 eV; it binds localised holes less deeply than our study in r²SCAN, by up to 2 eV in the widest gaps."}, "notes": ["Charges from +4 to −2 were calculated, in a supercell of 66 atoms whose images lie 10.3 Å apart. There, at one mean-value k-point, away from Γ, VASP relaxed 22 defect structures with PBEsol, and then, with r²SCAN, the best at each charge that the defect held. A relaxation stops, often at its first step in the second functional, once it is predicted to gain under 4 meV more in the first or 8 meV in the second, and that gain is counted. One that runs out of steps may have up to 50 meV left. The size correction (after Kumagai and Oba) uses a static permittivity of 6.3 to 14.2 by axis.", "The remaining notes are on the crystal's structure and ground state.", "The gap in r²SCAN is typically 20 to 30% too narrow, by our tests."], "caution": "Some of these results are doubtful; see the notes after them.", "values": {"host_band_gap_eV": 3.37, "stable_charges": [4, 2, 0], "further_charges_may_be_stable": true, "transition_levels": [{"charges": "+4/+2", "above_valence_band_eV": 1.0, "below_conduction_band_eV": 2.37}, {"charges": "+2/0", "above_valence_band_eV": 1.03, "below_conduction_band_eV": 2.34}]}, "structure": {"cell": {"a": 6.094, "c": 28.914}, "sites": [["In", "12c", 0, 0, 0.1638], ["C", "18e", 0.303, 0, 0.25], ["N", "36f", 0.0047, 0.3987, 0.9574]], "relaxed_in": "r²SCAN", "starting_structure": "a calculated one from the Alexandria database"}, "ground_state": {"method": "r²SCAN", "program": "our DFT code", "energy_above_hull_meV_per_atom": 0, "magnetic_order": "none"}, "notes_on_the_results": {"notes": ["VASP then ran HSE06 on seven of the defect's structures and on the perfect cell, with the atoms held. Those are the states that were stable in r²SCAN or might become so, and the hybrid hasn't tested any other charge. The valence-band top is the perfect cell's highest level, moved by r²SCAN's step from its k-point to the true top, and the gap of 3.4 eV is HSE06's by our DFT code.", "As the Fermi level rises through the gap, the defect's charge goes from +4 to +2, then 0. (+4/+2) lies 1.00 eV above the valence-band top and 2.37 eV below the conduction-band bottom. It takes more than one electron at once (negative U), and there the charge +3 lies 0.73 eV higher. (+2/0) lies 1.03 eV above the valence-band top and 2.34 eV below the conduction-band bottom. It takes more than one electron at once (negative U), and there the charge +1 lies 0.23 eV higher. No negative state was found to be stable in the gap (though the crossing (0/−1) lies only 0.20 eV inside the conduction band).", "Counting from the valence-band top, the study from r²SCAN's energies, in the same gap, has (+4/+1) at 0.80 eV; (+1/0) at 1.02 eV. That study's energy at a charge of +1 isn't plain r²SCAN's, whose self-interaction tends to spread a carrier. The trapped hole's energy is taken from its orbital, as calculated in the same structure without that carrier.", "At a charge of 0, it has 1 C at 1.66 Å, where N had 1 C at 1.22 Å, and lies 1.0 Å off the site. At a charge of +2, it has 1 C at 1.71 Å, 1 N at 1.80 Å and 1 In at 2.58 Å, where N had 1 C at 1.22 Å and 1 In at 2.21 Å, and lies 1.4 Å off the site, and one N atom has moved 0.7 Å towards the defect's site. At a charge of +4, it has 2 N at 1.76 Å and 1 C at 1.86 Å, where N had 1 C at 1.22 Å, and lies 2.5 Å off the site, and one C atom has moved 1.0 Å off its site.", "At a charge of +2, HSE06 leaves a force of 0.8 eV/Å, net of any in the perfect cell, on an atom, so that state might gain up to some tenths of an eV by relaxing. With self-interaction taken out, the study in r²SCAN traps a hole 1.02 eV from the valence-band top, at a charge of +1. Methods can differ by half an eV or more on such a carrier, even on one structure.", "No charge more positive than +4 was calculated, though it may reach one, so a level may be missing. At a charge of +4 it has moved so far that it is really an interstitial beside a vacancy. An electron that might trap itself beside it wasn't sought. Only the nearest neighbours are listed, so longer bonds may be left out.", "HSE06 often makes so wide a gap too narrow, by a few tenths of an eV or, in the widest, by over 2 eV, so levels may lie further from one edge or both than is given, and one just inside the true gap may be missed."]}, "run_times": {"this_property": ["Our DFT code, r²SCAN single point (22 atoms, 32 k-points): 6 s on 4 vCPUs (Intel Xeon Platinum 8375C).", "Our DFT code, HSE06 single point with band energies (22 atoms, 32 k-points, bands at 1 k-point): 28 s on 16 vCPUs (AMD EPYC).", "Our DFT code, r²SCAN single point with band energies (22 atoms, 64 k-points, bands at 4 k-points): 2 s on one H100 GPU.", "Our DFT code, r²SCAN DFPT Γ-point phonons, permittivity and Born charges with their ground state (22 atoms, 49 k-points, further k-points of its own for the field's response): 2.1 min on 4 vCPUs (AMD EPYC).", "pydefect, finite-size charge corrections, 33 runs: 2 to 4 s each on 4 vCPUs, summing to 88 s.", "Its runs, timed or not, include those on the perfect crystal, and the semilocal search for the defect's structures."]}}